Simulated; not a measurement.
{"material": "amorphous SiO₂/largely crystalline HfO₂ with an oxide layer of 50% Nb and 50% Tm, at 10.9×10¹⁴ cations/cm²", "family": "thinner and thicker dipole layers between amorphous silica and largely crystalline hafnia", "design": {"dopant": "Nb", "codopant": "Tm", "share": 50, "cations": 12}, "added_cations_1e14_per_cm2": {"Nb": 5.44, "Tm": 5.44}, "method": "Learned potentials made this structure. NEP89 quenched the two films, and PET-MAD relaxed them, and then, with every mass set to 25 u, melted the middle of the stack at 5000 K, held it at 3200 K for 4.5 ps, cooled it to 1400 K in 9 ps and then to 100 K, and relaxed it. r²SCAN in our DFT code at 500 eV (PAW, Γ point, dipole correction) then relaxed it for up to 12 steps, towards 0.12 eV/Å. Atoms tagged 0 stayed where the potentials put them, and those tagged 2 moved as one body. The undoped stacks' and crystalline oxides' values were calculated beforehand in our DFT code, with the same PAW files. A threshold shift is the vacuum step of a blank, which is the same stack with a layer of HfO₂, less this stack's. The learned potential is poor for open 4f shells, so it melted Lu in place of Tm, and only the DFT relaxation tells the two apart. There Tm is trivalent, with its 4f electrons held in the core, so their levels are left out of the gap. The blank's layer has as many cations as this one. What HSE06 adds to the blank is taken from a blank with eight. No cell was tested for whether bonds still join the silica to the hafnia.", "check_against_measurements": "At this dose the method failed its check. With La, Al and Y, mean shifts from the blank were 0.37 V off, where predicting no shift gives 0.29, though the three came out in the measured order. From the stack with no layer, which wasn't the check's zero, they were 0.20 V off. The measured values were interpolated or scaled from other doses, and the other elements and quantities are unchecked at this one. No measured shift was compared for Nb. No measured shift was compared for Tm.", "limits": "There is no silicon channel, gate metal or fixed charge, and the layer was put at the interface by hand. The potentials have no explicit long-range electrostatics. PET-MAD's energies favour large dipoles more than r²SCAN's do, so it probably exaggerates differences between layers. The slab's free faces can set its gap. The melt's height is fixed by an assumed volume for each oxide, which the added thickness mostly repeats.", "note": "This is one small glass. Its step scatters from glass to glass by 0.6 to 1.2 V, depending on the layer, so only the mean of many is a prediction. A state's shares are as our DFT code divides it among the atoms, and another division would give other shares.", "caution": "Some of these results are doubtful; see the notes after them.", "zero_of_the_shifts": "The blank only adds HfO₂ to HfO₂, which should shift nothing, yet its vacuum step lies 0.41 ± 0.05 V from that of the stack with no layer, for an unknown cause. So the zero of these shifts is unsure by about that much, and those from the blank were mostly more negative than the measured ones. This layer's mean shift is negative from the blank and positive from the stack with no layer, so the calculation doesn't show which way it moves a threshold.", "threshold_shift_of_all_cells_V": {"mean": -0.107, "standard_error": 0.078, "cells": 128, "mean_from_the_stack_with_no_layer": 0.303}, "r2SCAN": {"vacuum_step_hafnia_less_silica_eV": -1.526, "slab_gap_eV": 3.485, "highest_filled_state_shares": {"O": 0.95, "Si": 0.0, "Hf": 0.05, "Nb": 0.0, "Tm": 0.0}, "lowest_empty_state_shares": {"O": 0.31, "Si": 0.0, "Hf": 0.04, "Nb": 0.64, "Tm": 0.01}, "threshold_shift_V": -0.457, "largest_force_left_eV_per_angstrom": 0.087, "dopants": {"Nb": {"effective_coordination_number": 4.28, "oxygen_bond_angstrom": 1.898, "share_of_its_oxygens_on_Si": 0.12, "share_of_its_oxygens_on_Hf": 0.36}, "Tm": {"effective_coordination_number": 6.03, "oxygen_bond_angstrom": 2.246, "share_of_its_oxygens_on_Si": 0.16, "share_of_its_oxygens_on_Hf": 0.5}}, "Si_O_Si_bridges": 45, "oxygens_on_one_Si": 6, "O_O_bonds": 0}, "structure_from_the_learned_potentials": {"cell_angstrom": [10.5, 10.5, 31.0], "elements": "O Si O O O O O O O O O O O Si Si Si O O Si Si O O O O Si Si O Si Si O Si O Si O O O O Si O Si Si O O O Si O O O O O Si O O O O O O O Si O Si O Si O O Si Si Si Si O O O Hf O O Hf Hf O O O O O O O O O O O O Hf O O O Hf O Hf O O O O O O Hf O Hf O O Hf Hf Hf O O Hf O O O Hf Hf O O O O Hf O Hf Hf O Hf O Hf O Hf O O Hf Hf O O O Hf O O O Hf Nb O O Nb O O O O O Tm O Nb O O Nb O O O Nb O Tm Tm O O O O O O O O Tm Tm O Tm O Nb", "tags": "011001110001000011001101111100011001001110000010100101100001111000110011111211222221112122211112112122211122112122221122112121221122211222111212111111111111111111111111111111111111", "positions_angstrom": [[9.02, 7.674, 6.102], [8.251, 7.539, 12.232], [3.434, 7.567, 10.532], [6.569, 7.898, 8.712], [5.704, 0.952, 7.754], [4.466, 6.169, 12.857], [6.823, 6.784, 12.58], [2.802, 1.646, 9.731], [7.184, 9.766, 6.164], [5.627, 4.313, 5.536], [6.888, 3.154, 7.421], [1.148, 2.812, 11.179], [9.786, 10.264, 6.062], [10.114, 6.482, 6.44], [3.222, 9.884, 6.382], [6.782, 3.162, 5.792], [9.345, 6.374, 12.354], [3.247, 9.07, 12.638], [4.653, 4.762, 6.802], [9.652, 3.538, 6.076], [5.622, 6.021, 10.375], [0.958, 7.202, 10.978], [3.261, 10.345, 7.934], [5.749, 2.804, 9.785], [5.7, 5.719, 11.968], [2.166, 6.708, 9.963], [2.013, 9.726, 10.14], [0.431, 6.544, 12.39], [9.175, 4.836, 8.698], [6.327, 1.685, 5.302], [5.993, 0.391, 6.23], [7.088, 10.17, 10.153], [3.28, 9.111, 10.961], [0.166, 2.249, 5.935], [3.303, 5.57, 6.377], [0.891, 4.989, 12.38], [5.41, 5.811, 7.768], [2.508, 6.942, 6.794], [4.571, 10.034, 10.66], [5.462, 2.843, 11.377], [7.711, 8.851, 9.42], [2.224, 7.022, 8.387], [3.272, 8.268, 6.302], [9.987, 6.098, 8.032], [8.67, 9.215, 6.592], [1.891, 0.118, 5.761], [8.322, 8.002, 10.659], [4.352, 3.371, 7.638], [6.096, 1.444, 11.888], [10.084, 5.055, 5.63], [0.534, 0.724, 6.464], [9.946, 4.47, 10.084], [1.067, 7.062, 6.083], [2.278, 0.852, 12.291], [6.12, 4.139, 12.075], [8.748, 9.251, 8.214], [8.274, 3.358, 5.221], [9.363, 3.619, 7.66], [5.638, 2.512, 8.227], [3.871, 2.897, 11.71], [6.004, 10.41, 11.342], [9.34, 5.057, 16.14], [0.854, 4.344, 10.881], [4.597, 10.316, 5.662], [0.81, 0.624, 8.094], [6.348, 6.304, 8.967], [2.558, 2.066, 11.281], [2.702, 10.401, 13.516], [2.168, 0.381, 8.984], [7.698, 5.417, 8.962], [8.951, 10.045, 16.37], [2.083, 5.081, 10.072], [0.167, 7.432, 20.367], [2.49, 3.367, 16.909], [7.3, 9.261, 21.966], [2.033, 0.744, 25.347], [3.716, 7.568, 20.458], [8.606, 1.077, 20.367], [3.782, 7.143, 25.778], [3.782, 9.95, 25.719], [7.281, 9.952, 25.727], [7.284, 1.893, 25.777], [3.782, 4.7, 25.724], [0.197, 3.951, 18.099], [5.762, 1.314, 20.646], [2.352, 3.688, 19.915], [9.022, 4.747, 23.771], [2.459, 1.025, 19.749], [9.031, 7.468, 23.963], [9.031, 0.746, 25.349], [5.531, 9.995, 23.765], [3.683, 0.875, 21.95], [0.249, 8.813, 22.094], [2.173, 4.958, 21.634], [0.272, 3.561, 21.86], [2.033, 5.994, 25.351], [0.379, 0.872, 21.556], [4.938, 3.097, 15.697], [9.021, 9.995, 23.765], [1.49, 9.835, 14.427], [7.28, 4.702, 25.732], [5.531, 4.746, 23.77], [5.533, 0.745, 25.351], [5.454, 3.565, 19.536], [5.374, 10.153, 21.715], [3.675, 8.871, 22.099], [3.782, 1.891, 25.777], [0.283, 3.331, 24.251], [8.7, 10.493, 18.355], [2.012, 10.256, 21.648], [2.03, 4.742, 23.769], [7.321, 1.674, 15.218], [3.784, 8.58, 24.248], [2.033, 2.216, 23.959], [5.532, 7.468, 23.966], [2.03, 9.991, 23.764], [1.991, 10.051, 18.211], [9.144, 4.824, 21.676], [0.28, 9.95, 25.717], [0.283, 7.143, 25.777], [0.422, 6.052, 21.773], [3.568, 6.294, 21.9], [0.283, 8.58, 24.247], [7.55, 1.659, 18.182], [7.282, 3.336, 24.254], [3.901, 2.371, 20.552], [7.284, 7.144, 25.779], [3.783, 3.331, 24.251], [7.423, 6.322, 18.339], [7.284, 2.588, 20.171], [0.284, 1.891, 25.776], [9.031, 5.997, 25.354], [5.535, 2.218, 23.965], [3.464, 7.93, 15.28], [5.37, 9.474, 17.212], [5.533, 5.996, 25.355], [9.032, 2.219, 23.963], [0.281, 4.701, 25.722], [7.555, 3.449, 21.994], [9.215, 10.146, 21.673], [8.675, 6.64, 20.968], [2.032, 7.465, 23.961], [5.29, 8.926, 20.2], [7.282, 8.585, 24.251], [5.789, 5.21, 18.521], [7.04, 9.263, 18.271], [4.29, 5.556, 17.62], [3.274, 2.11, 15.678], [5.169, 0.93, 17.108], [0.96, 7.246, 13.74], [8.719, 4.028, 19.743], [2.064, 2.712, 14.475], [3.851, 0.56, 14.419], [0.508, 2.346, 19.824], [2.308, 0.724, 16.66], [1.694, 7.701, 15.442], [9.217, 9.036, 19.898], [10.137, 6.542, 18.589], [9.089, 5.131, 17.914], [6.165, 9.555, 12.697], [7.058, 4.072, 17.387], [0.145, 0.539, 18.518], [6.453, 2.35, 16.588], [5.425, 6.416, 19.955], [2.17, 5.086, 18.131], [7.632, 10.115, 14.362], [9.601, 0.53, 14.01], [1.539, 6.01, 16.235], [0.974, 8.868, 16.798], [1.833, 8.9, 20.08], [3.625, 3.489, 22.118], [2.074, 6.393, 19.834], [10.32, 2.019, 16.093], [6.07, 8.926, 15.457], [4.992, 8.013, 13.742], [0.667, 3.872, 15.752], [3.666, 8.879, 18.064], [7.201, 7.837, 19.97], [8.574, 8.612, 13.334], [0.019, 0.322, 15.504]]}, "structure_after_r2SCAN": {"cell_angstrom": [10.5, 10.5, 31.0], "elements": "O Si O O O O O O O O O O O Si Si Si O O Si Si O O O O Si Si O Si Si O Si O Si O O O O Si O Si Si O O O Si O O O O O Si O O O O O O O Si O Si O Si O O Si Si Si Si O O O Hf O O Hf Hf O O O O O O O O O O O O Hf O O O Hf O Hf O O O O O O Hf O Hf O O Hf Hf Hf O O Hf O O O Hf Hf O O O O Hf O Hf Hf O Hf O Hf O Hf O O Hf Hf O O O Hf O O O Hf Nb O O Nb O O O O O Tm O Nb O O Nb O O O Nb O Tm Tm O O O O O O O O Tm Tm O Tm O Nb", "tags": "011001110001000011001101111100011001001110000010100101100001111000110011111211222221112122211112112122211122112122221122112121221122211222111212111111111111111111111111111111111111", "positions_angstrom": [[9.02, 7.674, 6.102], [8.205, 7.573, 12.241], [3.423, 7.568, 10.538], [6.569, 7.898, 8.712], [5.704, 0.952, 7.754], [4.449, 6.146, 12.854], [6.795, 6.789, 12.577], [2.771, 1.687, 9.684], [7.184, 9.766, 6.164], [5.627, 4.313, 5.536], [6.888, 3.154, 7.421], [1.142, 2.859, 11.209], [9.786, 10.264, 6.062], [10.114, 6.482, 6.44], [3.222, 9.884, 6.382], [6.782, 3.162, 5.792], [9.309, 6.41, 12.313], [3.283, 9.113, 12.59], [4.653, 4.762, 6.802], [9.652, 3.538, 6.076], [5.616, 6.019, 10.372], [0.903, 7.207, 10.884], [3.261, 10.345, 7.934], [5.781, 2.811, 9.778], [5.687, 5.71, 11.964], [2.164, 6.711, 9.951], [2.001, 9.722, 10.122], [0.385, 6.624, 12.321], [9.175, 4.836, 8.698], [6.327, 1.685, 5.302], [5.993, 0.391, 6.23], [7.078, 10.22, 10.078], [3.285, 9.125, 10.919], [0.166, 2.249, 5.935], [3.303, 5.57, 6.377], [0.852, 5.058, 12.409], [5.41, 5.811, 7.768], [2.508, 6.942, 6.794], [4.559, 10.049, 10.562], [5.472, 2.862, 11.361], [7.698, 8.87, 9.407], [2.224, 7.022, 8.387], [3.272, 8.268, 6.302], [9.987, 6.098, 8.032], [8.67, 9.215, 6.592], [1.891, 0.118, 5.761], [8.28, 8.057, 10.678], [4.352, 3.371, 7.638], [6.065, 1.44, 11.87], [10.084, 5.055, 5.63], [0.534, 0.724, 6.464], [9.94, 4.489, 10.093], [1.067, 7.062, 6.083], [2.315, 0.87, 12.174], [6.149, 4.14, 12.072], [8.748, 9.251, 8.214], [8.274, 3.358, 5.221], [9.363, 3.619, 7.66], [5.638, 2.512, 8.227], [3.878, 2.956, 11.644], [5.981, 10.427, 11.255], [9.311, 5.305, 15.834], [0.838, 4.382, 10.906], [4.597, 10.316, 5.662], [0.81, 0.624, 8.094], [6.348, 6.304, 8.967], [2.562, 2.13, 11.229], [2.741, 10.468, 13.421], [2.168, 0.381, 8.984], [7.698, 5.417, 8.962], [8.91, 10.304, 16.147], [2.087, 5.091, 10.108], [0.097, 7.638, 20.088], [2.453, 3.638, 16.553], [7.226, 9.451, 21.693], [1.964, 0.971, 25.068], [3.639, 7.816, 20.168], [8.5, 1.276, 20.128], [3.712, 7.37, 25.5], [3.712, 10.177, 25.441], [7.211, 10.179, 25.449], [7.214, 2.12, 25.499], [3.713, 4.928, 25.446], [0.162, 4.158, 17.762], [5.701, 1.553, 20.397], [2.272, 3.919, 19.647], [8.953, 4.974, 23.492], [2.38, 1.264, 19.513], [8.962, 7.695, 23.685], [8.962, 0.973, 25.071], [5.461, 10.222, 23.487], [3.623, 1.11, 21.689], [0.178, 9.018, 21.83], [2.124, 5.201, 21.362], [0.215, 3.772, 21.625], [1.963, 6.222, 25.073], [0.294, 1.078, 21.28], [4.925, 3.309, 15.418], [8.952, 10.223, 23.487], [1.475, 9.974, 14.291], [7.211, 4.93, 25.454], [5.462, 4.974, 23.492], [5.464, 0.972, 25.072], [5.396, 3.795, 19.248], [5.309, 10.378, 21.436], [3.615, 9.104, 21.817], [3.713, 2.118, 25.499], [0.214, 3.558, 23.973], [8.635, 10.719, 18.128], [1.944, 10.497, 21.381], [1.96, 4.97, 23.49], [7.295, 1.858, 14.969], [3.715, 8.808, 23.97], [1.964, 2.443, 23.681], [5.463, 7.695, 23.687], [1.96, 10.218, 23.486], [1.9, 10.318, 17.994], [9.094, 5.031, 21.406], [0.211, 10.177, 25.438], [0.214, 7.37, 25.499], [0.361, 6.263, 21.502], [3.52, 6.531, 21.61], [0.214, 8.807, 23.969], [7.501, 1.887, 17.922], [7.213, 3.563, 23.976], [3.834, 2.598, 20.294], [7.214, 7.371, 25.501], [3.714, 3.559, 23.972], [7.38, 6.504, 18.094], [7.223, 2.811, 19.9], [0.215, 2.118, 25.498], [8.962, 6.224, 25.076], [5.465, 2.445, 23.687], [3.407, 8.122, 15.174], [5.291, 9.73, 17.036], [5.464, 6.223, 25.077], [8.963, 2.447, 23.685], [0.212, 4.928, 25.444], [7.477, 3.688, 21.711], [9.149, 10.343, 21.407], [8.617, 6.834, 20.689], [1.963, 7.692, 23.683], [5.22, 9.179, 19.899], [7.212, 8.812, 23.973], [5.727, 5.435, 18.219], [6.989, 9.5, 18.035], [4.239, 5.78, 17.296], [3.256, 2.315, 15.436], [5.104, 1.188, 16.902], [0.936, 7.441, 13.577], [8.778, 4.154, 19.486], [2.094, 2.839, 14.162], [3.871, 0.666, 14.306], [0.388, 2.61, 19.589], [2.211, 0.977, 16.43], [1.627, 7.947, 15.287], [9.165, 9.243, 19.628], [10.085, 6.724, 18.319], [9.06, 5.304, 17.603], [6.155, 9.524, 12.571], [7.034, 4.289, 17.104], [0.058, 0.82, 18.255], [6.42, 2.567, 16.32], [5.332, 6.662, 19.628], [2.095, 5.294, 17.864], [7.6, 10.258, 14.207], [9.598, 0.621, 13.76], [1.458, 6.225, 15.996], [0.881, 9.094, 16.639], [1.744, 9.136, 19.822], [3.564, 3.727, 21.842], [2.008, 6.631, 19.562], [10.284, 2.308, 15.718], [6.03, 9.114, 15.332], [4.999, 8.024, 13.696], [0.68, 4.145, 15.309], [3.571, 9.145, 17.849], [7.139, 8.044, 19.696], [8.529, 8.615, 13.374], [-0.013, 0.568, 15.285]]}, "notes_on_the_results": {"known_limit": "Where our DFT code holds a lanthanide's 4f shell in the core, it uses pslibrary's PAW files with an added f projector. That projector was set by agreement with VASP, so a repeat in VASP isn't wholly independent. "}, "run_times": ["melt and quench of 2 cells with the learned potential PET-MAD, 64 runs (180 atoms): 2,581 to 5,042 s each on 4 vCPUs (AMD EPYC, Intel Xeon).", "r²SCAN relaxation in our DFT code, 128 runs (180 atoms): 157 to 736 s each on 16 vCPUs (AMD EPYC, Intel Xeon).", "HSE06 single point in our DFT code, 4 runs (180 atoms): 952 to 1,019 s each on 16 vCPUs (AMD EPYC)."]}